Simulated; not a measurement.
{"formula": "C6H14ClEuN10O7", "space_group": "P-1", "property": "magnetic ground state among collinear orders", "method": {"name": "r²SCAN+rVV10", "program": "dft", "known_error": "On compounds whose moments are Eu's in our tests, it told rightly whether a magnet has a net moment or is an antiferromagnet in 40 of 65, gave a net moment to 25 of the 51 antiferromagnets, and gave moments to all 6 that have no magnetic order. Its competing phases and elements may have used any of our builds. Put on one zero, their energies agreed within 0.13 meV per atom in nine of ten, but about one magnetic run in fifty ended in another state."}, "notes": ["The moments are spins alone, and a site's is that within a sphere whose radius is about 0.4 of its atom's shortest bond.", "r²SCAN puts Eu's filled 4f levels too high, which narrows the gap of a compound of divalent Eu or closes it, and its volume can be 5% too small. It also binds trivalent Eu too weakly, by about 0.6 eV for each Eu atom beyond its usual error, in our test against measurement.", "Beside the open 4f shell of trivalent Ce, Eu or Yb, the gap in r²SCAN+rVV10 usually opens at the 4f levels, and was 4 to 8 times too narrow in our tests on five oxides."], "caution": "Some of these results are doubtful; see the notes after them.", "values": {"magnetic_order": "antiferromagnetic", "kind_of_order_is_decided_in_this_method": true, "net_moment_μB_per_formula_unit": 0.0, "site_moments_μB": {"Eu": [6.0, -6.0]}, "list_of_orders": [{"order": "spins opposed in all of the Eu–Eu pairs at 4.10 Å, none at 6.61 Å, none at 7.76 Å and all at 8.12 Å", "energy_meV_per_magnetic_atom": -1.2}, {"order": "spins opposed in all of the Eu–Eu pairs at 4.10 Å, none at 6.61 Å, none at 7.76 Å and none at 8.12 Å", "energy_meV_per_magnetic_atom": -1.2}, {"order": "spins opposed in all of the Eu–Eu pairs at 4.10 Å, all at 6.61 Å, none at 7.76 Å and none at 8.12 Å", "energy_meV_per_magnetic_atom": -1.2}, {"order": "spins opposed in all of the Eu–Eu pairs at 4.10 Å, none at 6.61 Å, all at 7.76 Å and none at 8.12 Å", "energy_meV_per_magnetic_atom": -1.2}, {"order": "the ground state's order (spins opposed in all of the Eu–Eu pairs at 4.10 Å, all at 6.61 Å, all at 7.76 Å and all at 8.12 Å)", "energy_meV_per_magnetic_atom": -1.1}, {"order": "parallel spins", "energy_meV_per_magnetic_atom": 0}]}, "structure": {"cell": {"a": 9.077, "b": 10.039, "c": 9.875, "alpha": 61.51, "beta": 76.56, "gamma": 86.47}, "sites": [["Eu", "2i", 0.1516, 0.1177, 0.0344], ["C", "2i", 0.0841, 0.2303, 0.722], ["C", "2i", 0.1074, 0.2738, 0.5478], ["C", "2i", 0.2273, 0.84, 0.9235], ["C", "2i", 0.2486, 0.5204, 0.8998], ["C", "2i", 0.3604, 0.7467, 0.8997], ["C", "2i", 0.3652, 0.4093, 0.4256], ["O", "2i", 0.0011, 0.1128, 0.8217], ["O", "2i", 0.0604, 0.1096, 0.2926], ["O", "2i", 0.0968, 0.7913, 0.9402], ["O", "2i", 0.1535, 0.3067, 0.76], ["O", "2i", 0.2635, 0.9602, 0.9203], ["O", "2i", 0.3168, 0.9446, 0.2087], ["O", "2i", 0.4185, 0.1938, 0.9], ["N", "2i", 0.1663, 0.5463, 0.3874], ["N", "2i", 0.2161, 0.5877, 0.7559], ["N", "2i", 0.2125, 0.4033, 0.4485], ["N", "2i", 0.2293, 0.3731, 0.0046], ["N", "2i", 0.2876, 0.3556, 0.1263], ["N", "2i", 0.287, 0.6335, 0.3298], ["N", "2i", 0.3167, 0.5895, 0.9591], ["N", "2i", 0.3383, 0.483, 0.1019], ["N", "2i", 0.4132, 0.5551, 0.3508], ["N", "2i", 0.4495, 0.2884, 0.4741], ["H", "2i", -0.0005, 0.2993, 0.5132], ["H", "2i", 0.0459, 0.9195, 0.6512], ["H", "2i", 0.1228, 0.0698, 0.3705], ["H", "2i", 0.1518, 0.1773, 0.5319], ["H", "2i", 0.1615, 0.5179, 0.7333], ["H", "2i", 0.1873, 0.6973, 0.7126], ["H", "2i", 0.321, 0.9533, 0.3024], ["H", "2i", 0.2944, 0.8348, 0.2494], ["H", "2i", 0.4125, 0.7985, 0.7729], ["H", "2i", 0.4517, 0.292, 0.8046], ["H", "2i", 0.4445, 0.7509, 0.9605], ["H", "2i", 0.4077, 0.1867, 0.4964], ["H", "2i", 0.4717, 0.1178, 0.8763], ["H", "2i", 0.437, 0.6904, 0.5681], ["Cl", "2i", 0.2802, 0.9624, 0.5211]], "relaxed_in": "r²SCAN+rVV10", "starting_structure": "a measured one from the Crystallography Open Database"}, "ground_state": {"method": "r²SCAN+rVV10", "program": "dft", "energy_above_hull_meV_per_atom": 187}, "notes_on_the_results": {"notes": ["By their coarse meshes of k-points, the list's energies can be several meV off.", "Its volume ends 6% smaller than in the measured structure from which it began. The calculation leaves out thermal and zero-point expansion.", "Its Eu has a moment of about 6 μB, which marks it as trivalent, or nearly so. The real trivalent ion has no moment in its ground state, since its orbital moment, which is left out here, cancels its spin. r²SCAN+rVV10 also puts its one empty majority-spin 4f level at or just above the Fermi level, which closes any real gap or makes it far too narrow.", "Spins are opposed in all of the Eu–Eu pairs at 4.10 Å. The spins form alternating (110) layers, 2.8 to 3.3 Å apart.", "This is the lowest state found from 16 collinear starts. The list's distances and energies, per Eu, are from rougher runs with fewer k-points, on the structure relaxed from parallel spins. With the full k-points, and relaxed only where that promised a gain, this state lies 1.2 meV per Eu below parallel spins. Relaxing this order promised next to no gain, so its structure is the one to which the parallel start relaxed. The list leaves out further states, from −1.2 up."]}}